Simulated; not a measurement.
{"formula": "Sr2CuTeO6", "space_group": "I4/m", "property": "orbital make-up of the electronic states", "method": {"name": "r²SCAN, with Löwdin's projections of the states", "program": "our DFT code", "known_error": "In our tests on 61 crystals, our DFT code and VASP agreed within 0.05 eV on a centre and 1 point on a share nine times in ten, but another choice of orbitals often changes a share by 10 to 60% of itself, and typically moves a centre by 0.1 eV, or by 0.3 for an early metal's d and 0.7 for a metal's p."}, "notes": ["Our DFT code projects the states on free atoms' orbitals, made orthogonal by Löwdin's method, and our own script averages over energy, so counts and shares are approximate.", "A shell's centre is the mean energy of the middle 80% of its filled states, over all its element's atoms, and its marks are the means around their 10% and 90% points. Its count includes its share of the bonds, so a formally empty shell has one too.", "What a shell has below the lowest energy that is counted, as in the 2s bands of N, O and F, is left out, so its count can be short.", "Energies are from the valence-band top, and states are counted down to −12 eV, or −17 for Te 5s. A shell may have gaps between its marks, so its centre is a mean and needn't be a level. Weight in a distant band can pull a mark far out, and the centre too.", "The shares of the highest filled and the lowest empty state are means over any states that are degenerate with them. Those within 0.3 eV can differ, since a flatter band nearby can outweigh that state.", "The rest of the states lies in shells that aren't named, such as most elements' outer s, or in no orbital, as between the atoms. Most metals' empty p shells aren't projected on, so their neighbours' counts and shares take in part of that weight.", "The empty d shell of Sr is projected on for the shares, and not for the counts.", "The d shell of Sr is wide enough to take in part of the neighbours' states, so its weight in the filled states can be too high.", "These states are calculated without spin–orbit coupling, which would split Te 5p.", "The remaining notes are on the crystal's structure and ground state.", "r²SCAN can choose the wrong magnetic order, or give one to a crystal that really has none."], "caution": "The crystal's structure or ground state is in some doubt; see the notes after the results.", "structure": {"cell": {"a": 5.418, "c": 8.555}, "sites": [["Sr", "4d", 0, 0.5, 0.25], ["Cu", "2a", 0, 0, 0], ["Te", "2b", 0, 0, 0.5], ["O", "4e", 0, 0, 0.2759], ["O", "8h", 0.2013, 0.3035, 0]], "relaxed_in": "r²SCAN", "starting_structure": "a measured one from the Crystallography Open Database"}, "values": {"filled_shells": {"Cu 3d": {"electrons_per_atom": 9.2, "centre_eV": -2.2, "lower_mark_eV": -4.5, "upper_mark_eV": -0.6}, "Te 5s": {"electrons_per_atom": 0.7, "centre_eV": -9.95, "lower_mark_eV": -10.6, "upper_mark_eV": -7.5}, "Te 5p": {"electrons_per_atom": 1.2, "centre_eV": -6.03, "lower_mark_eV": -6.8, "upper_mark_eV": -3.5}, "O 2p": {"electrons_per_atom": 5.2, "centre_eV": -2.83, "lower_mark_eV": -6.0, "upper_mark_eV": -1.0}}, "shares_within_0.3_eV_of_the_valence_band_top_percent": {"Cu 3d": 58, "O 2p": 37, "Te 5p": 1, "the rest": 5}, "shares_within_0.3_eV_of_the_conduction_band_bottom_percent": {"Cu 3d": 62, "O 2p": 28, "Te 5p": 2, "Te 5s": 2, "Sr 4d": 1, "the rest": 6}, "shares_of_the_highest_filled_state_percent": {"Cu 3d": 54, "O 2p": 40, "the rest": 5}, "shares_of_the_lowest_empty_state_percent": {"Cu 3d": 67, "O 2p": 22, "Te 5p": 3, "Sr 4d": 1, "the rest": 7}}, "ground_state": {"method": "r²SCAN", "program": "our DFT code", "energy_above_hull_meV_per_atom": 0, "magnetic_order": "antiferromagnetic"}, "notes_on_the_results": {"notes": ["The remaining notes are on the crystal's structure and ground state.", "Without a U, the gap in r²SCAN of a compound with moments on an open d shell can be several times too narrow."]}, "run_times": {"this_property": ["Our DFT code, r²SCAN single point with density of states, 2 runs (20 atoms, 100 k-points, 800-point k-mesh for the density of states, spin-polarised): 64 s to 2.0 min each on 16 vCPUs.", "Of these, the runs added for the analysis of the shells used 31 vCPU-minutes.", "Of these, the runs added for the analysis of the band edges used 17 vCPU-minutes."]}}